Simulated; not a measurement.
{"formula": "YTh3P4", "space_group": "Pm-3m", "property": "plasma frequency and Fermi velocity", "method": {"name": "r²SCAN", "program": "The DFT code and BoltzTraP2 26.3.1", "known_error": "In our tests on 28 metals, its plasma frequencies missed the measured ones by 13% in the median and were mostly too high, most of all in the magnets Fe and FeSn, at 1.7 and 2.6 times the measured."}, "notes": ["BoltzTraP2 interpolated the bands from 110 irreducible k-points. The sums over the Fermi surface are at 300 K, without spin–orbit coupling. The plasma frequency is Drude's, unscreened. All electrons are taken to have one mean free path λ, which isn't calculated. Correlations that make electrons heavier are left out."], "values": {"plasma_frequency_eV": 5.05, "rms_fermi_velocity_1e5_m_per_s": 7.44, "resistivity_times_mean_free_path_1e-16_ohm_m2": 14.5}, "structure": {"cell": {"a": 5.832}, "sites": [["Y", "1a", 0, 0, 0], ["Th", "3c", 0, 0.5, 0.5], ["P", "1b", 0.5, 0.5, 0.5], ["P", "3d", 0.5, 0, 0]], "relaxed_in": "r²SCAN", "starting_structure": "a calculated one from the Alexandria database"}, "ground_state": {"method": "r²SCAN", "program": "dft", "energy_above_hull_meV_per_atom": 6, "magnetic_order": "none"}, "notes_on_the_results": {"notes": ["On their own k-mesh, these sums have 0.44 states per eV and atom at the Fermi level."]}, "run_times": {"this_property": ["r²SCAN single point with band energies, 3 runs (8 atoms, 256 k-points): from 6 s (bands at 28 k-points) to 8 s (bands at 110 k-points) on 4 vCPUs (AMD EPYC), summing to 22 s.", "r²SCAN single point with band energies, 2 runs (8 atoms, 256 k-points, bands at 320 k-points): 10 to 11 s each on 16 vCPUs.", "BoltzTraP2, band interpolation and Boltzmann transport, 3 runs (8 atoms, 6 bands): from 6 s (56 irreducible k-points) to 7 s (28 irreducible k-points) on 4 vCPUs (AMD EPYC), summing to 19 s.", "Together these used 8.3 vCPU-minutes."]}}